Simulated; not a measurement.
{"conductor": "CuAl2 (θ phase)", "boundary": "Σ5 (310)[001] symmetric tilt boundary", "disorientation_deg": 36.9, "guest": "Cl in place of Al", "series": ["The resistance that guests add to the Σ5 (310)[001] symmetric tilt boundary of CuAl2 (θ phase)", "The resistance that Cl adds to conductors' grain boundaries"], "method": "Landauer transmission at zero bias between two semi-infinite perfect crystals, from plane-wave PAW DFT in our DFT code, in r²SCAN, PBEsol and LAK (the meta-GGA of Lebeda, Aschebrock and Kümmel), all on one structure. The junction's potential comes from a slab of 162 atoms, with about 15 Å or more of each crystal, k-points that span 38 Å or more, a Gaussian smearing of 0.1 eV and no search for lower electronic states. Each crystal's potential comes from a bulk run of its own. The plane waves fade out smoothly around 450 eV in r²SCAN, 390 eV in PBEsol and 570 eV in LAK. The conductance per area, G, is averaged over the electrons' energies at 300 K, with the atoms at rest, and is summed over 1,156 inequivalent k-points in r²SCAN, which the program refined. With G₁ and G₂ the perfect crystals' ballistic conductances, the specific resistance is 1/G − (1/G₁ + 1/G₂)/2, a formula that takes the arriving electrons' directions to be randomised. 1 fΩ m² is 10⁻¹⁵ Ω m². Those sizes and methods are of the cell with 2.2 guests per nm². The clean boundary has the same cutoffs, in its own repeat.", "structure_found_by": "The clean boundary is flat, ordered and at 0 K. 829 trials on interatomic potentials, ranked by the learned potential PET-MAD, proposed its forms, at the crystal's own composition. r²SCAN relaxed the best in a periodic bicrystal, whose boundaries are about 13 Å apart, and this is the lowest that ended soundly, or the simplest that ties with it. It was then set between two perfect crystals at r²SCAN's lattice, which were held at the offset of that bicrystal's grains, and r²SCAN relaxed the 21 Å between them again, in a slab with about 7 Å or more of each. At 1.1 guests per nm², a learned potential proposed the guest's sites, r²SCAN relaxed 7 of them, and the lowest sound one was taken. Each denser cell starts from that site in a smaller repeat, with no new search, so it needn't be the lowest form at its coverage, and whether it would form wasn't calculated. Every cell was relaxed as a bicrystal with guests at one of its two boundaries, whose grains could part and slide, and then between perfect crystals as the clean one was. The guests are an ordered array, and not a random one. The dilute guest had no moment over 0.1 μB, so no cell has spin.", "tests": "On 15 ordered grain boundaries in 11 conductors, 25 Å of each crystal in the slab changed the resistance by at most 0.5%. Relaxing a region about 10 Å thicker around each of those boundaries changed its resistance by at most 2%. As a second code, SIESTA with TBtrans repeated 200 of our smaller ordered boundaries in PBEsol, on the same structures and by the same formula. Of those, 95 had a guest, and 183 were drawn at random. It gave no result on 2 more. Our DFT code's whole resistance differed from SIESTA's by a median 1.3%, and by at most 20%. In seven null tests, in which the guest was the host's own atom in a shaken supercell, the resistance came within 1.5% of the clean boundary's, and our margin for a real change is twice that. Without the refined run, what the guests add in the main method moved by a median 0.2% of the clean boundary's resistance, and by at most 3%, in 51 cells of 19 cases. A null test at copper's coherent twin was then 3.6% off, so without that run the margin is 7% at a boundary that reflects under a tenth.", "lab_check": "We found no usable measurement of what a known amount of an impurity adds to a boundary's resistance. On elemental metals' clean boundaries this method missed its lab check, as in earlier studies, since real polycrystals resisted up to several times as much.", "doubts": ["Some of these results are doubtful; see the notes after them."], "the_dilute_site": {"about": "In r²SCAN, PBEsol and RPBE, on r²SCAN's structures, scaled to each method's lattice, at a fixed length and at 0 K. A negative energy favours the boundary over the guest's lowest such site in the bulk. In 20 tests, twice the area moved such an energy by about 0.04 eV on average (3 to 6% of the mean size), and by 0.2 eV at most. The lab check above isn't of these energies.", "sort": "in place of Al", "distance_from_the_boundary's_plane_A": 0.01, "segregation_energy_eV": {"r²SCAN": -1.3, "PBEsol": -1.4, "RPBE": -1.19}}, "by_coverage": [{"guests_per_nm2": 1.1, "guests'_spacing_along_their_rows_and_between_those_A": [9.6, 9.5], "doubts": ["Some of these results are doubtful; see the notes after them."], "results": {"r²SCAN": {"specific_resistance_fOhm_m2": 0.695, "conductance_per_fOhm_m2": 0.5635, "perfect_crystal's_ballistic_conductance_per_fOhm_m2": 0.926, "percent_of_channels_reflected": 39.2, "program's_estimate_of_the_k_sum's_error_in_the_conductance_percent": 0.7}, "PBEsol": {"specific_resistance_fOhm_m2": 0.639, "conductance_per_fOhm_m2": 0.5938, "perfect_crystal's_ballistic_conductance_per_fOhm_m2": 0.957, "percent_of_channels_reflected": 37.9, "program's_estimate_of_the_k_sum's_error_in_the_conductance_percent": 0.7}, "LAK": {"specific_resistance_fOhm_m2": 0.727, "conductance_per_fOhm_m2": 0.5477, "perfect_crystal's_ballistic_conductance_per_fOhm_m2": 0.91, "percent_of_channels_reflected": 39.8, "program's_estimate_of_the_k_sum's_error_in_the_conductance_percent": 0.7}}, "clean_boundary's_specific_resistance_fOhm_m2": {"r²SCAN": 0.502, "PBEsol": 0.447, "LAK": 0.524}, "added_resistance_fOhm_m2": {"r²SCAN": 0.193, "PBEsol": 0.191, "LAK": 0.203}, "added_as_percent_of_the_clean": {"r²SCAN": 38, "PBEsol": 43, "LAK": 39}, "agreement": "All 3 methods with a value have it raise the resistance, by 38% to 43%.", "in_r²SCAN": {"guest's_neighbours_within_1.25_times_its_shortest_bonds_A": {"Al": [2.43, 2.43, 2.81, 2.81, 2.84, 2.86]}, "widening_over_the_clean_boundary_A": 0.01, "grains'_slide_from_the_start_A": 0.0, "largest_change_in_a_distance_under_3.5_A_from_the_start_A": 0.06, "guest's_Bader_charge_e": -1.07}, "notes_on_the_results": {"doubts": ["In r²SCAN and PBEsol and LAK this cell or the clean one lacks the second, refined self-consistent run, so their difference is less sure."]}}, {"guests_per_nm2": 2.2, "guests'_spacing_along_their_rows_and_between_those_A": [4.8, 9.5], "doubts": ["Some of these results are doubtful; see the notes after them."], "results": {"r²SCAN": {"specific_resistance_fOhm_m2": 0.805, "conductance_per_fOhm_m2": 0.5299, "perfect_crystal's_ballistic_conductance_per_fOhm_m2": 0.924, "percent_of_channels_reflected": 42.7, "program's_estimate_of_the_k_sum's_error_in_the_conductance_percent": 0.7}, "PBEsol": {"specific_resistance_fOhm_m2": 0.753, "conductance_per_fOhm_m2": 0.5559, "perfect_crystal's_ballistic_conductance_per_fOhm_m2": 0.956, "percent_of_channels_reflected": 41.8, "program's_estimate_of_the_k_sum's_error_in_the_conductance_percent": 0.8}, "LAK": {"specific_resistance_fOhm_m2": 0.844, "conductance_per_fOhm_m2": 0.5142, "perfect_crystal's_ballistic_conductance_per_fOhm_m2": 0.908, "percent_of_channels_reflected": 43.4, "program's_estimate_of_the_k_sum's_error_in_the_conductance_percent": 0.7}}, "clean_boundary's_specific_resistance_fOhm_m2": {"r²SCAN": 0.502, "PBEsol": 0.447, "LAK": 0.524}, "added_resistance_fOhm_m2": {"r²SCAN": 0.303, "PBEsol": 0.306, "LAK": 0.32}, "added_as_percent_of_the_clean": {"r²SCAN": 60, "PBEsol": 68, "LAK": 61}, "agreement": "All 3 methods with a value have it raise the resistance, by 60% to 68%.", "in_r²SCAN": {"guest's_neighbours_within_1.25_times_its_shortest_bonds_A": {"Al": [2.47, 2.47, 2.65, 2.66, 3.03, 3.04]}, "widening_over_the_clean_boundary_A": 0.03, "grains'_slide_from_the_start_A": 0.0, "largest_change_in_a_distance_under_3.5_A_from_the_start_A": 0.33, "guest's_Bader_charge_e": -1.08}, "notes_on_the_results": {"doubts": ["In r²SCAN and PBEsol and LAK this cell or the clean one lacks the second, refined self-consistent run, so their difference is less sure."]}}], "the_boundary": {"about": "In r²SCAN, for the clean boundary in the periodic bicrystal. A bond joins unlike atoms within 3.2 Å. An atom is disturbed if its neighbours lie, as a root mean square, over a tenth of the shortest bond from their places in either grain.", "lattice_constants_A": [6.001, 6.001, 4.8], "energy_J_m2": 0.273, "excess_volume_A3_per_A2": 0.07, "repeat's_area_A2": 45.5, "the_boundary's_plane_is": "a mirror", "disturbed_atoms_per_nm2": 22.0, "net_bonds_missing_per_nm2": 0.0, "shortest_distances_A": {"bicrystal": {"Al–Al": 2.64, "Al–Cu": 2.38, "Cu–Cu": 2.35}, "bulk": {"Al–Al": 2.7, "Al–Cu": 2.56, "Cu–Cu": 2.4}}}, "structure_at_2.2_guests_per_nm2": {"guest's_place_among_the_atoms_between_counted_from_0": 34, "repeat_in_the_plane_A": [[4.7997, 0.0, 0.0], [2.3999, 9.4891, 0.0]], "lower_crystal": {"fills_the_heights_below_A": 2.877, "vectors_A": [[4.7997, 0.0, 0.0], [-2.3999, 9.4891, 0.0], [-2.3999, 3.7956, 1.8978]], "atoms_A": [["Cu", 5.997, 8.544, 3.825], ["Cu", 8.396, 8.544, 3.825], ["Al", 4.797, 5.093, 5.983], ["Al", 7.196, 10.097, 5.463], ["Al", 4.797, 8.284, 6.068], ["Al", 7.196, 6.906, 5.379]]}, "atoms_between_A": [["Al", 4.797, 3.11, 3.484], ["Al", 4.797, 6.312, 3.545], ["Cu", 5.997, 8.547, 3.819], ["Cu", 3.597, 8.547, 3.819], ["Al", 2.397, 1.293, 4.091], ["Al", 2.397, 4.491, 4.173], ["Al", 2.397, 6.916, 5.365], ["Al", 4.797, 0.609, 5.464], ["Cu", 1.199, 2.846, 5.725], ["Cu", 3.595, 2.846, 5.725], ["Al", 4.797, 5.086, 5.963], ["Al", 4.797, 8.297, 6.06], ["Al", 2.397, 1.208, 7.283], ["Al", 2.397, 4.405, 7.348], ["Cu", 3.598, 6.652, 7.588], ["Cu", 5.995, 6.652, 7.588], ["Al", 2.397, 8.889, 7.861], ["Al", 4.797, 2.549, 7.959], ["Al", 4.797, 4.999, 9.115], ["Al", 4.797, 8.17, 9.227], ["Cu", 3.591, 0.92, 9.543], ["Cu", 1.203, 0.92, 9.543], ["Al", 2.397, 3.192, 9.738], ["Al", 2.397, 6.363, 9.793], ["Al", 4.797, 2.554, 11.002], ["Al", 2.397, 8.748, 11.103], ["Cu", 3.583, 4.771, 11.33], ["Cu", 1.211, 4.771, 11.33], ["Al", 4.797, 6.904, 11.676], ["Al", 2.397, 0.395, 11.715], ["Al", 4.797, 4.091, 13.359], ["Al", 4.798, 1.1, 13.359], ["Cu", 6.004, 8.337, 13.359], ["Cu", 3.59, 8.337, 13.359], ["Cl", 2.4, 2.235, 13.359], ["Al", 2.397, 5.944, 13.359], ["Al", 2.397, 0.396, 15.003], ["Al", 4.797, 6.903, 15.042], ["Cu", 1.211, 4.77, 15.388], ["Cu", 3.583, 4.771, 15.388], ["Al", 2.397, 8.748, 15.615], ["Al", 4.797, 2.553, 15.717], ["Al", 2.397, 6.362, 16.925], ["Al", 2.397, 3.191, 16.98], ["Cu", 1.203, 0.919, 17.176], ["Cu", 3.591, 0.919, 17.176], ["Al", 4.797, 8.169, 17.491], ["Al", 4.797, 4.998, 17.604], ["Al", 4.797, 2.548, 18.759], ["Al", 2.397, 8.888, 18.857], ["Cu", 5.995, 6.651, 19.13], ["Cu", 3.598, 6.651, 19.13], ["Al", 2.397, 4.405, 19.37], ["Al", 2.397, 1.207, 19.436], ["Al", 4.797, 8.296, 20.659], ["Al", 4.797, 5.086, 20.755], ["Cu", 3.595, 2.846, 20.993], ["Cu", 1.199, 2.846, 20.993], ["Al", 4.797, 0.608, 21.255], ["Al", 2.397, 6.915, 21.353], ["Al", 2.397, 4.49, 22.545], ["Al", 2.397, 1.293, 22.628], ["Cu", 3.597, 8.547, 22.9], ["Cu", 5.997, 8.547, 22.9], ["Al", 4.797, 6.311, 23.174], ["Al", 4.797, 3.109, 23.234]], "upper_crystal": {"fills_the_heights_above_A": 23.842, "vectors_A": [[-4.7997, 0.0, 0.0], [2.3999, -9.4891, 0.0], [2.3999, -3.7956, 1.8978]], "atoms_A": [["Cu", 1.197, 0.952, 17.2], ["Cu", -1.203, 0.952, 17.2], ["Al", 2.397, 4.403, 19.357], ["Al", -0.003, -0.601, 18.838], ["Al", 2.397, 1.212, 19.442], ["Al", -0.003, 2.59, 18.753]]}}, "notes_on_the_results": {"doubts": ["Its disturbed atoms lie in separate layers, or spread over more than 9 Å, so it may include a fault beside the named boundary, and its values are those of the whole."]}, "run_times": ["r²SCAN relaxation between two leads, in our DFT code (114 atoms): 16 s on one H200.", "r²SCAN relaxation of a bicrystal and its third vector, in our DFT code, 4 runs (84 to 168 atoms): 10 to 14 s each on one H100.", "r²SCAN relaxation between two leads, in our DFT code, 2 runs (114 to 228 atoms): 121 to 275 s each on 32 vCPUs (AMD EPYC 9755).", "r²SCAN transmission in our DFT code, 2 runs (162 to 324 atoms): 82 to 358 s each on one H100.", "PBEsol transmission in our DFT code, 2 runs (162 to 324 atoms): 83 to 302 s each on one H100.", "LAK transmission in our DFT code, 2 runs (162 to 324 atoms): 117 to 514 s each on one H100.", "r²SCAN transmission in our DFT code (162 atoms): 2,616 s on 32 vCPUs (AMD EPYC 9755).", "PBEsol transmission in our DFT code (162 atoms): 2,285 s on 32 vCPUs (Intel Xeon 6975P-C).", "LAK transmission in our DFT code (162 atoms): 3,584 s on 32 vCPUs (AMD EPYC 9755)."]}